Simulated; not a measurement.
{"formula": "Ca2MnSe3", "space_group": "Cmcm", "property": "magnetic ground state among collinear orders", "method": {"name": "r²SCAN+rVV10", "program": "dft", "known_error": "On insulators without a U in our tests, it told rightly whether a magnet has a net moment or is an antiferromagnet in 124 of 135, missed measured ordered moments by 0.4 μB on average, and gave an order to 9 of 22 that really have none. Its competing phases and elements may have used any of our builds. Put on one zero, their energies agreed within 0.13 meV per atom in nine of ten, but about one magnetic run in fifty ended in another state."}, "notes": ["The moments are spins alone, and a site's is that within a sphere whose radius is about 0.4 of its atom's shortest bond.", "A label such as Se2 counts that element's sites, in the structure's order.", "Without a U, the gap in r²SCAN+rVV10 of a compound with moments on an open d shell can be several times too narrow."], "caution": "Some of these results are doubtful; see the notes after them.", "values": {"magnetic_order": "antiferromagnetic", "kind_of_order_is_decided_in_this_method": true, "net_moment_μB_per_formula_unit": 0.0, "site_moments_μB": {"Mn": [4.09, -4.09], "Se2": [0.04, -0.04]}, "list_of_orders": [{"order": "the ground state's order (spins opposed in all of the Mn–Mn pairs at 4.06 Å, none at 5.61 Å and 3/4 at 6.94 Å)", "energy_meV_per_magnetic_atom": -74}, {"order": "spins opposed in all of the Mn–Mn pairs at 4.06 Å, half at 5.61 Å and half at 6.94 Å", "energy_meV_per_magnetic_atom": -70}, {"order": "spins opposed in all of the Mn–Mn pairs at 4.06 Å, all at 5.61 Å and 1/4 at 6.94 Å", "energy_meV_per_magnetic_atom": -66}, {"order": "spins opposed in none of the Mn–Mn pairs at 4.06 Å, all at 5.61 Å and all at 6.94 Å", "energy_meV_per_magnetic_atom": -27}, {"order": "parallel spins", "energy_meV_per_magnetic_atom": 0}]}, "structure": {"cell": {"a": 4.049, "b": 13.25, "c": 11.172}, "sites": [["Ca", "4a", 0, 0, 0], ["Ca", "4c", 0, 0.238, 0.25], ["Mn", "4c", 0, 0.5219, 0.25], ["Se", "4c", 0, 0.9088, 0.25], ["Se", "8f", 0, 0.3571, 0.5812]], "relaxed_in": "r²SCAN+rVV10", "starting_structure": "a calculated one from the Open Quantum Materials Database"}, "ground_state": {"method": "r²SCAN+rVV10", "program": "dft", "energy_above_hull_meV_per_atom": 108}, "notes_on_the_results": {"notes": ["By their coarse meshes of k-points, the list's energies can be several meV off.", "In a separate calculation of its elastic constants at 0 K, a strain lowered the structure's energy, so it came out mechanically unstable. These values are for it undistorted.", "Another structure of this formula, one built by analogy with a form of Ba₂MnSe₃, in space group Pnma, lies 11 meV per atom below the crystal.", "Spins are opposed in all of the Mn–Mn pairs at 4.05 Å and in none at 5.62 Å. The spins form alternating (110) layers, 3.9 Å apart.", "This is the lowest state found from nine collinear starts. The list's distances and energies, per Mn, are from rougher runs with fewer k-points, on the structure relaxed from parallel spins. With the two compared states relaxed and with the full k-points, this state lies 77 meV per Mn below parallel spins. The list leaves out further states, from −26 up."]}}